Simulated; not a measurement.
{"formula": "Ca2Cr2O5", "space_group": "Ima2", "property": "altermagnetism and spin splitting", "method": {"name": "r²SCAN+U (U = 1 eV on Cr)", "program": "dft", "known_error": "Its classing of a given order agreed with a second analysis for all 137 antiferromagnets in our tests, so it is as sure as the calculated order and structure."}, "notes": ["These values belong to the calculated collinear order, which may well not be the real one, and another order would have others.", "The remaining notes are on the crystal's structure and ground state.", "In our tests on oxides, the gap in r²SCAN with a U missed measured ones by 0.5 eV on average, and was about as often too wide as too narrow.", "r²SCAN+U can choose the wrong magnetic order, or give one to a crystal that really has none."], "values": {"is_altermagnet": false, "largest_spin_moment_within_a_sphere_μB": 2.35, "best_other_order_less_best_altermagnet_meV_per_magnetic_atom": -12}, "structure": {"cell": {"a": 14.945, "b": 5.522, "c": 5.341}, "sites": [["Ca", "8c", 0.1039, 0.0213, 0], ["Cr", "4a", 0, 0, 0.4953], ["Cr", "4b", 0.25, 0.5663, 0.0489], ["O", "4b", 0.25, 0.6198, 0.4026], ["O", "8c", 0.013, 0.7483, 0.2466], ["O", "8c", 0.1357, 0.0576, 0.4855]], "relaxed_in": "r²SCAN+U (U = 1 eV on Cr)", "starting_structure": "a calculated one from the Materials Project"}, "ground_state": {"method": "r²SCAN+U", "program": "dft", "energy_above_hull_meV_per_atom": 157, "magnetic_order": "antiferromagnetic"}, "notes_on_the_results": {"notes": ["In the calculated order, spins are opposed in all of the Cr2–Cr2 pairs at 3.35 Å and in none of the Cr1–Cr2 pairs at 3.77 Å. An element's sites are numbered as they come in the structure. The real crystal's pattern can be another.", "It isn't an altermagnet, since a translation takes one spin's atoms to the other's, which makes the two spins' bands the same at every k-point. Of the orders that were searched, the best altermagnet lies 12 meV per Cr higher. That compares the best order of each sort on the structure and k-points of the search's rougher runs, and so leaves out what each gains by relaxing."]}}